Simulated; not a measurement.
{"formula": "Mo5CoRh6", "space_group": "Immm", "property": "electric field gradients and quadrupole couplings", "method": {"name": "r²SCAN", "program": "dft", "known_error": "In our tests on 74 crystals, none a known magnet or with a U, 83 quadrupole couplings lay typically 10% from the measured ones, but small ones can be far off, and in four salts with nearly degenerate d orbitals Fe's Mössbauer splittings were mostly 1.6 to 3 times too large."}, "notes": ["The gradients are for atoms at rest. Vzz is the tensor's principal value of largest size. A coupling is the size of eQVzz/h, for the isotope's tabulated quadrupole moment Q (Stone, IAEA, INDC(NDS)-0833, 2021). A site's number counts its element's sites in the structure's order.", "The gradients are those of the magnetic state, whose order, uneven filling of the orbitals or slight distortion can give a site a gradient or an asymmetry that the structure's symmetry forbids. Where it makes a site's atoms differ, the largest is given. An NQR line leaves out the hyperfine field of that order, which would split it.", "The remaining notes are on the crystal's structure and ground state.", "r²SCAN puts the magnetic metals Cr, Fe and Co too low in energy beside many of their compounds, so one that has been made can seem unstable, most of all where that element is among its competing phases.", "r²SCAN can give a metal moments that are too large, or that the real one lacks, and can choose the wrong order."], "caution": "Some of these results are doubtful; see the notes after them.", "values": {"sites": {"Mo1": {"Vzz_1e21_V_per_m2": 1.33, "asymmetry": 0.25, "isotope": "95Mo", "quadrupole_coupling_size_MHz": 0.708, "highest_NQR_line_MHz": 0.21}, "Mo2": {"Vzz_1e21_V_per_m2": 1.71, "asymmetry": 0.29, "isotope": "95Mo", "quadrupole_coupling_size_MHz": 0.91, "highest_NQR_line_MHz": 0.269}, "Mo3": {"Vzz_1e21_V_per_m2": null}, "Co": {"Vzz_1e21_V_per_m2": 3.43, "asymmetry": 0.86, "Vzz_axis": "along a", "isotope": "59Co", "quadrupole_coupling_size_MHz": 34.8, "highest_NQR_line_MHz": 6.88}, "Rh1": {"Vzz_1e21_V_per_m2": -1.08, "asymmetry": 0.61}, "Rh2": {"Vzz_1e21_V_per_m2": 1.56, "asymmetry": 0.3}}}, "structure": {"cell": {"a": 3.838, "b": 7.694, "c": 11.527}, "sites": [["Mo", "2a", 0, 0, 0], ["Mo", "4i", 0, 0, 0.334], ["Mo", "4j", 0.5, 0, 0.1655], ["Co", "2d", 0.5, 0, 0.5], ["Rh", "4h", 0, 0.2428, 0.5], ["Rh", "8l", 0, 0.2513, 0.1667]], "relaxed_in": "r²SCAN", "starting_structure": "a calculated one from the Alexandria database"}, "ground_state": {"method": "r²SCAN", "program": "dft", "energy_above_hull_meV_per_atom": 60, "magnetic_order": "ferromagnetic", "kind_of_order_is_decided_in_this_method": false}, "notes_on_the_results": {"notes": ["In 10²¹ V/m², Vzz comes out as −0.35 (asymmetry 0.97) at Mo3. That isn't given as a value, since it changes much with the k-points.", "By Löwdin's projections, Co's d orbitals hold 7.63 electrons, and dxy + dx²−y² − (dxz + dyz)/2 − dz² is +0.14, with z along the axis of Vzz. These counts move charge from anions to cations, so they compare only between sites with like neighbours, and to about 0.03 electron. A positive imbalance makes Vzz more positive, but uneven p orbitals, which aren't counted, often outweigh it.", "At Mo1, Mo2, Rh1 and Rh2, a coarser mesh of k-points may change the gradient by up to a quarter, or by 0.04 × 10²¹ V/m² where it is small.", "Where the asymmetry is near 1, Vzz's sign and axis say little.", "The remaining notes are on the crystal's structure and ground state.", "The magnetic order is undecided, since the lowest states are too close to rank with confidence."]}, "run_times": {"this_property": ["r²SCAN single point with electric field gradients, 2 runs (12 atoms, spin-polarised): 42 s (540 k-points) and 63 s (1,080 k-points) on 16 vCPUs (AMD EPYC).", "r²SCAN single point (12 atoms, 540 k-points, spin-polarised): 40 s on 16 vCPUs (AMD EPYC).", "Together these used 39 vCPU-minutes."]}}